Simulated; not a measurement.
{"formula": "Au2SnSb", "space_group": "Pmmm", "property": "Mössbauer parameters", "of": {"nucleus": "121Sb"}, "method": {"name": "r²SCAN", "program": "dft", "known_error": "In our tests its isomer shifts missed 16 measured ones by 0.5 mm/s on average, and its quadrupole couplings missed 83 measured ones of various elements, three of them Sb's, by 10% in the median."}, "notes": ["The parameters are for atoms at rest. Velocities are for the γ ray of 37.13 keV. The coupling is eQVzz, for the ground level's tabulated quadrupole moment Q of −543 mb (Stone, IAEA, INDC(NDS)-0833, 2021).", "The isomer shift is against InSb, from the density at the nucleus by a straight line that is fitted to the measured shifts of 16 sites. In our tests that line put InSb itself at +0.47 mm/s, and not at zero. How well it ranks similar crystals hasn't been tested.", "Spin–orbit coupling is left out, which can move the gradients at and beside Au, Sn and Sb. In our tests it moved some heavy elements' by next to nothing, and Bi's in Bi₂Se₃ by over half."], "structure": {"cell": {"a": 3.989, "b": 4.057, "c": 5.712}, "sites": [["Au", "1a", 0, 0, 0], ["Au", "1h", 0.5, 0.5, 0.5], ["Sn", "1c", 0, 0, 0.5], ["Sb", "1f", 0.5, 0.5, 0]], "relaxed_in": "r²SCAN", "starting_structure": "a calculated one from the Alexandria database"}, "values": {"sites": {"Sb": {"isomer_shift_mm_per_s": -1.88, "quadrupole_coupling_mm_per_s": -1.34, "Vzz_1e21_V_per_m2": 3.06, "asymmetry": 0.36, "Vzz_axis": "along c (towards a neighbouring Au)"}}}, "ground_state": {"method": "r²SCAN", "program": "dft", "energy_above_hull_meV_per_atom": 30, "magnetic_order": "none"}, "notes_on_the_results": {"notes": ["By Löwdin's projections, Sb's valence shell holds 1.85 s and 3.39 p electrons, of which the p orbital along the axis of Vzz holds 1.11 electrons, and the two across it 1.14 each on average. These counts move charge from anions to cations, so they compare only between sites with like neighbours, and to about 0.03 electron. In our tests an imbalance of under 0.2 electron followed the gradient poorly. In a few test crystals an s electron was worth about −19 mm/s of shift, and a p electron +1.", "The remaining notes are on the crystal's structure and ground state.", "The crystal's structure is within 0.1 Å of space group P4/mmm.", "The crystal's relaxation began in space group Pm with 4 atoms in the primitive cell, and ended within 0.03 Å of the higher symmetry of space group Pmmm."]}, "run_times": {"this_property": ["r²SCAN single point with electric field gradients, 2 runs (4 atoms): 46 s (4,160 k-points) and 93 s (10,640 k-points) on 16 vCPUs (Intel Xeon).", "r²SCAN single point (4 atoms, 2,340 k-points): 31 s on 16 vCPUs (Intel Xeon).", "Together these used 45 vCPU-minutes."]}}